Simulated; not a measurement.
{"formula": "RuAs2", "space_group": "Pnnm", "property": "the paramagnet's gap, local moments and mass enhancement, from its d electrons' repulsion", "method": {"name": "DFT+DMFT, starting from the crystal as relaxed in r²SCAN", "program": "w2dynamics 1.1.5; Quantum ESPRESSO 7.5; TRIQS 4.0.2", "settings": {"double_counting": "fixed", "kelvin": 600, "anion_u": true}, "run_in": "r²SCAN+DMFT at 600 K with a fixed double counting", "by_quantity": ["band gap: r²SCAN+DMFT at 600 K with a fixed double counting, paramagnetic"], "in_general": "Dynamical mean-field theory solves open d shells' density–density repulsion by quantum Monte Carlo, without magnetic order, spin–orbit coupling or correlations between atoms. It starts from DFT, with a fixed U lowering anions' p levels. U is from linear response (±0.5 eV), and J 70% of the atom's. Gaps are mostly within 1 eV of measurement (Fe₂O₃'s is nearly doubled), γ within about threefold. Some Mott insulators stay metallic. Its bands are r²SCAN's, or PBEsol's if that loop fails, lets a d count run away or loses a high spin. In our tests its gaps on r²SCAN's and PBEsol's bands differed by up to about 0.8 eV, either way. On r²SCAN's its γ was lower in 9 of 10 metals, typically by 15%, and so further below measurement in 8. On r²SCAN's bands over a third of the high-spin oxides of Mn, Fe and Co didn't settle, and so got no values. On PBEsol's, the fluoride MnF₂'s gap is 2 to 4 eV too narrow. Quantum ESPRESSO gives the bands and U. TRIQS gives the orbitals and lattice sums, and w2dynamics the Monte Carlo, which TRIQS repeats. Our own scripts run the loop, fit the self-energy, and derive gaps, masses and γ.", "caveats": ["A broad band may give none, though it holds many states. The gap is found from a self-energy that is continued from imaginary frequencies, so gaps that differ by under about 0.4 eV may differ only by noise.", "Hund's coupling, the double counting and the use of a U on anions were chosen here to suit measured gaps, masses and heat capacities, perhaps including this crystal's."]}, "notes": ["DFT+DMFT of the paramagnet at 600 K, by w2dynamics and TRIQS on Quantum ESPRESSO's r²SCAN bands without spin (with a GGA's pseudopotentials). The p levels are lowered by a fixed U, from linear response in other compounds: 2 eV on As. The d shells have U from linear response in PBEsol and J at 70% of the free atom's: 4.6 and 0.62 eV for Ru. The double counting is fixed at the bands' own d counts, which holds the shells near those, in place of the density's feedback."], "values": {"paramagnet's_state_by_DMFT_(insulator_semimetal_bad_metal_damped_metal_or_Fermi_liquid)": "insulator", "paramagnet's_gap_by_DMFT_in_eV": 0.6, "magnetic_ions'_share_of_the_states_at_the_poorer_edge_of_the_gap_by_DMFT_taken_as_0_if_there_is_no_gap_or_a_wide_band_sets_it_in_%": 0, "mass_enhancement_by_DMFT": null, "electronic_heat_capacity_coefficient_γ_by_DMFT_per_formula_unit_in_mJ/(mol_K²)": null, "paramagnet's_largest_lasting_local_moment_along_one_axis_by_DMFT_in_μB": 0, "largest_instantaneous_local_moment_along_one_axis_by_DMFT_in_μB": 1.42}, "structure": {"cell": {"a": 5.435, "b": 6.202, "c": 3.001}, "sites": [["Ru", "2a", 0, 0, 0], ["As", "4g", 0.1708, 0.3668, 0]], "relaxed_in": "r²SCAN", "starting_structure": "a measured one from the Crystallography Open Database"}, "notes_on_the_results": {"notes": ["The paramagnet is an insulator, with a gap of 0.6 eV, where the bands have a gap of 0.6 eV. In their nearest 0.5 eV, the main bodies of states are 60% Ru d on the filled side and 60% Ru d on the empty one. They begin 0.3 eV further apart than the gap's edges, so the few states that set it may be of another kind.", "Ru's d shell holds 7.47 electrons with its share of the bonds (7.42 in the bands), and that number fluctuates by ±0.96. Electrons in each orbital (x lies along a, and z at right angles to a and b): eg 1.22; eg 1.39; t₂g 1.80; t₂g 1.82; t₂g (dz²) 1.24.", "Ru's moment is 1.42 μB at any instant, as a root mean square along one axis, and 0.00 μB of that lasts rather than being screened. Its d states peak at about −1.7, +1.0 and +2.7 eV from the middle of the gap. Its orbitals mix with each other more than the method allows for. Peaks that lie over 1 eV away are rough, and may merge. A broad band may give none, though it holds many states. The gap is found from a self-energy that is continued from imaginary frequencies, so gaps that differ by under about 0.4 eV may differ only by noise."], "on_the_method": {"caveats": ["In their nearest 0.5 eV, the main bodies of states are 60% Ru d on the filled side and 60% Ru d on the empty one. They begin 0.3 eV further apart than the gap's edges, so the few states that set it may be of another kind."]}}, "run_times": {"this_calculation": ["Quantum ESPRESSO, DFPT@PBEsol linear-response Hubbard U with its ground state (6 atoms, 1 perturbed atom, coarse k- and q-meshes): 82 s on 16 vCPUs (AMD EPYC)."]}}